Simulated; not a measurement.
{"material": "amorphous SiO₂/largely crystalline HfO₂ with an oxide layer of 50% Eu and 50% Zr", "family": "dipole layers between amorphous silica and largely crystalline hafnia", "design": {"dopant": "Zr", "codopant": "Eu", "share": 50}, "added_cations_1e14_per_cm2": {"Eu": 3.63, "Zr": 3.63}, "method": "Learned potentials made this structure. NEP89 quenched the two films, and PET-MAD relaxed them, and then, with every mass set to 25 u, melted the middle of the stack at 5000 K, held it at 3200 K for 4.5 ps, cooled it to 1400 K in 9 ps and then to 100 K, and relaxed it. r²SCAN in VASP at 420 eV (PAW, Γ point, dipole correction) then relaxed it for up to 12 steps, towards 0.12 eV/Å. Atoms tagged 0 stayed where the potentials put them, and those tagged 2 moved as one body. A threshold shift is the vacuum step of a blank, which is the same stack with a layer of HfO₂, less this stack's. The learned potential is poor for open 4f shells, so it melted Y in place of Eu, and only the DFT relaxation tells the two apart. There Eu is trivalent, with its 4f electrons held in the core, so their levels are left out of the gap. Our DFT code has no PAW file of Eu, Gd or Yb with 4f in the core, so VASP calculated these cells. The undoped ones are our DFT code's.", "check_against_measurements": "This method missed its check: for six elements, differences between mean shifts were 0.32 V off, where 0.25 was allowed and predicting no change gives 0.44. That supports a large change's direction, and not its size. The other quantities are unchecked. No measured shift was compared for Eu. No measured shift was compared for Zr.", "limits": "There is no silicon channel, gate metal or fixed charge, and the layer was put at the interface by hand. The potentials have no explicit long-range electrostatics. PET-MAD's energies favour large dipoles more than r²SCAN's do, so it probably exaggerates differences between layers. The slab's free faces can set its gap. The melt's height is fixed by an assumed volume for each oxide, which the added thickness mostly repeats.", "note": "This is one small glass. Its step scatters from glass to glass by 0.6 to 1.2 V, depending on the layer, so only the mean of many is a prediction. A state's shares are of its weight inside VASP's PAW spheres, and another division would give other shares.", "zero_of_the_shifts": "The blank only adds HfO₂ to HfO₂, which should shift nothing, yet its vacuum step lies 0.26 ± 0.05 V from that of the stack with no layer, for an unknown cause. So the zero of these shifts is unsure by about that much, and those from the blank were mostly more negative than the measured ones.", "threshold_shift_of_all_cells_V": {"mean": -0.274, "standard_error": 0.07, "cells": 127, "mean_from_the_stack_with_no_layer": -0.013}, "r2SCAN": {"vacuum_step_hafnia_less_silica_eV": -1.699, "slab_gap_eV": 4.225, "highest_filled_state_shares": {"Si": 0.01, "O": 0.95, "Hf": 0.0, "Eu": 0.03, "Zr": 0.0}, "lowest_empty_state_shares": {"Si": 0.0, "O": 0.17, "Hf": 0.79, "Eu": 0.01, "Zr": 0.03}, "threshold_shift_V": 0.226, "largest_force_left_eV_per_angstrom": 0.217, "dopants": {"Eu": {"effective_coordination_number": 5.22, "oxygen_bond_angstrom": 2.309, "share_of_its_oxygens_on_Si": 0.53, "share_of_its_oxygens_on_Hf": 0.37}, "Zr": {"effective_coordination_number": 4.13, "oxygen_bond_angstrom": 2.007, "share_of_its_oxygens_on_Si": 0.44, "share_of_its_oxygens_on_Hf": 0.5}}, "Si_O_Si_bridges": 41, "oxygens_on_one_Si": 14, "O_O_bonds": 0}, "structure_from_the_learned_potentials": {"cell_angstrom": [10.5, 10.5, 29.0], "elements": "Si Si O O O O O Si O O Si O O O Si O O O Si O O Si Si O O O O Si O O O O Si O Si O Si O Si O O O O O Si O Si Si Si O O Si Si O O O O O O Si O O O O O Si O Si Si O Si O O O O Hf O Hf Hf Hf O O O O O O Hf Hf Hf O O O Hf Hf Hf O O O O O Hf O O O O Hf Hf O O Hf O Hf O O O Hf Hf O O O Hf Hf O O Hf O Hf Hf O Hf O Hf O O O O O O O O O O O O Eu O O O O O O Zr O Zr O O Zr O Eu O Eu O O Eu O Zr", "tags": "0001110101000000110010010001101100011110110111111000000001011011000101102221221221121121121221121121222211112222121212121211112221221111111122221111111111111111111111", "positions_angstrom": [[7.484, 8.54, 6.131], [7.099, 0.85, 6.119], [1.597, 6.34, 5.788], [5.913, 9.649, 12.118], [4.287, 9.443, 16.612], [8.329, 10.146, 11.515], [4.735, 9.194, 8.797], [2.057, 10.142, 11.015], [6.748, 2.186, 5.253], [0.539, 9.467, 11.141], [2.865, 2.581, 6.256], [6.34, 3.605, 7.364], [8.898, 7.745, 6.178], [1.711, 3.65, 5.819], [1.023, 4.974, 6.43], [5.766, 0.5, 7.019], [2.372, 8.194, 15.34], [6.886, 4.732, 9.727], [5.43, 6.338, 5.894], [4.28, 2.982, 5.616], [6.548, 1.712, 11.792], [6.027, 9.98, 8.27], [9.657, 0.68, 7.95], [10.358, 1.304, 11.274], [5.428, 6.012, 7.51], [2.886, 7.628, 7.745], [1.308, 4.886, 8.032], [3.996, 8.117, 15.607], [1.657, 6.112, 10.329], [9.919, 5.189, 6.238], [6.576, 0.176, 9.63], [10.346, 7.944, 15.33], [6.574, 5.019, 8.146], [10.076, 2.051, 8.744], [5.82, 3.424, 5.823], [1.274, 3.246, 10.178], [6.8, 0.234, 11.258], [1.245, 5.892, 14.392], [1.216, 7.077, 15.569], [6.456, 7.503, 5.465], [3.755, 3.354, 10.377], [9.673, 5.474, 9.975], [7.07, 8.876, 7.679], [1.348, 6.328, 16.983], [8.362, 4.799, 10.602], [8.927, 3.267, 10.699], [1.11, 4.281, 14.708], [6.016, 9.249, 13.683], [9.734, 10.324, 10.792], [3.097, 2.569, 7.855], [2.08, 8.963, 5.659], [1.762, 10.338, 6.49], [2.645, 7.499, 6.141], [8.332, 1.097, 7.139], [2.472, 10.2, 7.933], [7.482, 9.965, 5.319], [10.321, 6.966, 8.189], [2.748, 8.899, 10.232], [4.007, 6.961, 5.451], [0.578, 5.887, 9.185], [2.42, 0.982, 10.08], [2.395, 1.121, 5.735], [9.489, 10.154, 9.182], [4.331, 6.582, 16.054], [0.201, 0.15, 6.819], [9.241, 6.435, 7.068], [7.943, 5.784, 7.759], [10.28, 2.553, 10.237], [3.154, 8.936, 8.667], [7.775, 5.153, 12.026], [2.724, 2.487, 9.501], [5.884, 4.93, 5.167], [5.561, 4.168, 21.817], [5.564, 7.669, 21.81], [8.089, 0.675, 22.011], [0.174, 7.774, 19.508], [8.086, 7.673, 22.008], [4.305, 0.668, 23.394], [5.386, 0.532, 19.766], [9.554, 4.171, 23.406], [2.835, 7.666, 22.001], [6.653, 0.507, 18.186], [4.205, 5.846, 19.894], [0.314, 0.682, 21.813], [6.7, 4.221, 18.123], [9.356, 2.427, 19.971], [4.306, 4.167, 23.4], [7.958, 2.359, 18.481], [2.795, 9.6, 18.39], [5.595, 2.421, 23.774], [7.495, 2.178, 16.459], [0.31, 4.169, 21.823], [9.555, 7.672, 23.395], [8.01, 5.912, 18.471], [0.12, 4.056, 19.643], [3.155, 2.414, 23.829], [1.549, 9.5, 20.157], [1.381, 2.394, 20.263], [0.346, 9.423, 23.757], [1.373, 3.43, 13.305], [1.723, 9.419, 22.29], [0.313, 7.668, 21.812], [2.839, 0.672, 22.004], [3.156, 9.417, 23.815], [1.476, 0.849, 18.071], [0.203, 0.75, 19.728], [5.413, 4.273, 19.636], [7.969, 5.927, 16.303], [8.405, 5.927, 23.828], [9.558, 0.673, 23.398], [5.566, 0.679, 21.815], [1.719, 2.419, 22.303], [8.238, 9.516, 16.478], [5.594, 9.42, 23.762], [4.028, 1.031, 18.299], [6.971, 5.921, 22.299], [2.669, 2.432, 17.227], [8.086, 4.172, 22.02], [6.624, 7.674, 18.282], [3.156, 5.922, 23.826], [5.158, 7.63, 19.686], [6.973, 9.423, 22.298], [3.958, 3.974, 18.189], [9.276, 0.688, 18.154], [8.019, 9.333, 18.538], [4.482, 2.372, 16.026], [4.304, 7.666, 23.389], [1.718, 5.916, 22.302], [8.408, 9.422, 23.826], [2.703, 5.657, 18.348], [0.345, 5.924, 23.774], [6.971, 2.423, 22.305], [4.186, 9.451, 19.924], [9.528, 5.874, 19.784], [6.706, 9.457, 20.184], [3.414, 7.639, 18.45], [6.725, 5.869, 20.136], [1.502, 5.943, 19.963], [9.144, 7.634, 18.06], [0.975, 8.822, 17.851], [8.407, 2.421, 23.833], [5.594, 5.92, 23.766], [0.347, 2.418, 23.776], [2.835, 4.168, 22.017], [6.136, 3.734, 12.261], [10.24, 0.394, 14.301], [6.435, 2.4, 20.043], [2.374, 3.938, 15.692], [9.481, 9.371, 19.949], [9.119, 4.013, 17.949], [7.296, 8.297, 14.039], [1.27, 1.284, 13.704], [2.404, 0.12, 12.52], [8.381, 7.799, 15.582], [4.706, 8.418, 14.174], [6.661, 4.012, 14.495], [8.186, 3.954, 15.75], [6.062, 0.109, 14.594], [2.526, 4.65, 11.656], [10.099, 3.871, 15.143], [0.054, 10.344, 16.385], [1.864, 1.275, 15.613], [1.448, 3.875, 18.157], [4.564, 4.558, 15.19], [4.246, 4.584, 13.058], [5.638, 0.836, 16.333]]}, "structure_after_r2SCAN": {"cell_angstrom": [10.5, 10.5, 29.0], "elements": "Si Si O O O O O Si O O Si O O O Si O O O Si O O Si Si O O O O Si O O O O Si O Si O Si O Si O O O O O Si O Si Si Si O O Si Si O O O O O O Si O O O O O Si O Si Si O Si O O O O Hf O Hf Hf Hf O O O O O O Hf Hf Hf O O O Hf Hf Hf O O O O O Hf O O O O Hf Hf O O Hf O Hf O O O Hf Hf O O O Hf Hf O O Hf O Hf Hf O Hf O Hf O O O O O O O O O O O O Eu O O O O O O Zr O Zr O O Zr O Eu O Eu O O Eu O Zr", "tags": "0001110101000000110010010001101100011110110111111000000001011011000101102221221221121121121221121121222211112222121212121211112221221111111122221111111111111111111111", "positions_angstrom": [[7.484, 8.54, 6.131], [7.099, 0.85, 6.119], [1.597, 6.34, 5.788], [5.765, 9.474, 11.779], [3.898, 9.298, 16.227], [8.263, 10.097, 11.476], [4.735, 9.194, 8.797], [2.047, 10.124, 10.986], [6.748, 2.186, 5.253], [0.514, 9.465, 11.113], [2.865, 2.581, 6.256], [6.34, 3.605, 7.364], [8.898, 7.745, 6.178], [1.711, 3.65, 5.819], [1.023, 4.974, 6.43], [5.766, 0.5, 7.019], [1.968, 8.044, 14.992], [6.885, 4.72, 9.725], [5.43, 6.338, 5.894], [4.28, 2.982, 5.616], [6.428, 1.604, 11.774], [6.027, 9.98, 8.27], [9.657, 0.68, 7.95], [10.314, 1.281, 11.247], [5.428, 6.012, 7.51], [2.886, 7.628, 7.745], [1.308, 4.886, 8.032], [3.603, 7.981, 15.22], [1.66, 6.24, 10.262], [9.919, 5.189, 6.238], [6.616, 0.234, 9.555], [9.922, 7.721, 14.933], [6.574, 5.019, 8.146], [10.076, 2.051, 8.744], [5.82, 3.424, 5.823], [1.264, 3.238, 10.144], [6.73, 0.166, 11.182], [0.96, 5.724, 14.015], [0.822, 6.912, 15.186], [6.456, 7.503, 5.465], [3.752, 3.364, 10.386], [9.688, 5.466, 10.006], [7.07, 8.876, 7.679], [0.896, 6.122, 16.584], [8.363, 4.803, 10.636], [8.924, 3.265, 10.703], [0.848, 4.13, 14.458], [5.662, 9.002, 13.321], [9.678, 10.281, 10.775], [3.097, 2.569, 7.855], [2.08, 8.963, 5.659], [1.762, 10.338, 6.49], [2.645, 7.499, 6.141], [8.332, 1.097, 7.139], [2.472, 10.2, 7.933], [7.482, 9.965, 5.319], [10.321, 6.966, 8.189], [2.742, 8.891, 10.221], [4.007, 6.961, 5.451], [0.569, 5.897, 9.171], [2.405, 0.986, 10.078], [2.395, 1.121, 5.735], [9.477, 10.14, 9.163], [3.993, 6.492, 15.72], [0.201, 0.15, 6.819], [9.241, 6.435, 7.068], [7.943, 5.784, 7.759], [10.271, 2.558, 10.227], [3.154, 8.936, 8.667], [7.732, 5.114, 12.046], [2.724, 2.491, 9.497], [5.884, 4.93, 5.167], [5.03, 3.926, 21.389], [5.033, 7.427, 21.383], [7.558, 0.433, 21.583], [-0.333, 7.525, 19.078], [7.555, 7.431, 21.58], [3.774, 0.426, 22.966], [4.879, 0.296, 19.364], [9.024, 3.929, 22.978], [2.304, 7.423, 21.574], [6.164, 0.272, 17.809], [3.714, 5.616, 19.476], [-0.217, 0.439, 21.385], [6.203, 3.993, 17.709], [8.867, 2.192, 19.575], [3.775, 3.924, 22.972], [7.468, 2.109, 18.108], [2.291, 9.368, 18.037], [5.064, 2.178, 23.346], [7.136, 1.924, 16.102], [-0.22, 3.927, 21.395], [9.024, 7.43, 22.967], [7.503, 5.678, 18.072], [-0.388, 3.824, 19.236], [2.624, 2.172, 23.401], [1.047, 9.259, 19.755], [0.882, 2.148, 19.848], [-0.184, 9.181, 23.329], [1.135, 3.287, 13.068], [1.192, 9.177, 21.862], [-0.218, 7.425, 21.385], [2.308, 0.43, 21.576], [2.625, 9.174, 23.387], [0.976, 0.591, 17.701], [-0.3, 0.509, 19.322], [4.926, 4.048, 19.234], [7.523, 5.645, 15.942], [7.874, 5.685, 23.4], [9.027, 0.431, 22.97], [5.035, 0.437, 21.387], [1.188, 2.177, 21.875], [7.736, 9.26, 16.091], [5.063, 9.178, 23.334], [3.473, 0.833, 18.03], [6.44, 5.679, 21.872], [2.233, 2.209, 16.912], [7.555, 3.93, 21.592], [6.142, 7.42, 17.898], [2.625, 5.68, 23.398], [4.653, 7.398, 19.273], [6.442, 9.181, 21.87], [3.506, 3.776, 17.788], [8.757, 0.437, 17.807], [7.519, 9.089, 18.142], [4.053, 2.077, 15.722], [3.773, 7.424, 22.962], [1.188, 5.674, 21.874], [7.877, 9.18, 23.398], [2.211, 5.428, 17.96], [-0.186, 5.681, 23.346], [6.44, 2.181, 21.877], [3.702, 9.204, 19.525], [9.03, 5.64, 19.356], [6.201, 9.214, 19.773], [2.928, 7.419, 18.049], [6.223, 5.618, 19.731], [0.998, 5.729, 19.56], [8.644, 7.388, 17.63], [0.498, 8.563, 17.473], [7.876, 2.179, 23.406], [5.064, 5.678, 23.338], [-0.184, 2.176, 23.349], [2.304, 3.926, 21.589], [5.882, 3.694, 11.945], [9.904, 0.195, 13.873], [5.931, 2.168, 19.64], [2.088, 3.842, 15.469], [8.983, 9.103, 19.53], [8.641, 3.76, 17.582], [6.836, 7.943, 13.714], [0.946, 1.168, 13.391], [2.365, 0.083, 12.496], [7.963, 7.507, 15.237], [4.264, 8.29, 13.757], [6.395, 3.732, 14.194], [7.911, 3.682, 15.403], [5.766, -0.144, 14.218], [2.35, 4.73, 11.677], [9.851, 3.693, 14.888], [-0.44, 10.131, 15.976], [1.383, 1.218, 15.33], [0.978, 3.661, 17.804], [4.4, 4.369, 15.115], [4.083, 4.578, 12.982], [5.258, 0.575, 15.918]]}, "run_times": ["melt and quench of 2 cells with the learned potential PET-MAD, 64 runs (166 atoms): 3,130 to 5,239 s each on 4 vCPUs (AMD EPYC, Intel Xeon).", "r²SCAN relaxation in VASP, 128 runs (166 atoms): 823 to 12,157 s each on 16 vCPUs (AMD EPYC, Intel Xeon).", "HSE06 single point in VASP, 4 runs (166 atoms): 1,653 to 2,322 s each on 16 vCPUs (AMD EPYC, Intel Xeon)."]}